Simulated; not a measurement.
{"formula": "K2Cu2PaSe4", "space_group": "C2/m", "property": "refractive index and optical absorption", "method": {"name": "r²SCAN+rVV10 by independent particles, moved to HSE06's gap, without excitons, local fields, phonons or spin–orbit coupling", "program": "dft", "known_error": "We have no test on magnets, and in our tests on 54 other crystals with direct gaps over 1.2 eV, it missed the refractive index measured below the gap by 3% on average."}, "notes": ["Spin–orbit coupling, which is left out, splits a partly filled f shell, and may change the gap and this spectrum markedly.", "The onsets share the error of HSE06's gap. We have no test on such magnets, and in our tests on four magnetic dioxides of actinides HSE06 missed the measured gap by 0.3 eV on average.", "The remaining notes are on the crystal's structure and ground state.", "Few compounds of Pa have been made, so a missing competing phase is likelier than usual.", "A partly filled 5f shell has several states in r²SCAN, and a calculation can end in one that is up to 0.1 eV per atom above the lowest, with another gap and another ranking of the magnetic orders.", "r²SCAN puts the filled 5f levels of protactinium too high and the empty ones too low, so the real gap may be much wider than r²SCAN's.", "With spin–orbit coupling a gap in r²SCAN+rVV10 is usually too narrow, so it needn't be nearer the real one than the gap without.", "r²SCAN+rVV10 can choose the wrong magnetic order, or give one to a crystal that really has none."], "caution": "Some of these results are doubtful; see the notes after them.", "structure": {"cell": {"a": 14.848, "b": 4.097, "c": 7.801, "beta": 109.84}, "sites": [["K", "4i", 0.1366, 0, 0.5635], ["Cu", "4i", 0.3173, 0, 0.0092], ["Pa", "2a", 0, 0, 0], ["Se", "4i", 0.2024, 0, 0.1826], ["Se", "4i", 0.4782, 0, 0.2419]], "relaxed_in": "r²SCAN+rVV10", "starting_structure": "a calculated one from the Alexandria database"}, "values": {"refractive_index_at_long_wavelengths": 2.42, "electronic_permittivity": 5.86, "refractive_index_at_589_nm": 2.61, "refractive_index_at_589_nm_by_polarisation": {"nearly perpendicular to the ab plane": 2.43, "along b": 2.67, "at 3° from a": 2.74}, "birefringence_at_long_wavelengths": 0.232, "birefringence_at_589_nm": 0.307, "abbe_number": null, "onset_of_direct_absorption_at_1_per_μm_eV": 2.13, "onset_above_band_gap_eV": 0.49, "onset_of_direct_absorption_at_10_per_μm_eV": 3.17, "direct_absorption_at_589_nm_per_μm": 0.53, "efficiency_of_an_ideal_solar_cell_0.5_μm_thick_by_direct_absorption_percent": 16.9}, "ground_state": {"method": "r²SCAN+rVV10", "program": "dft", "energy_above_hull_meV_per_atom": 7, "magnetic_order": "antiferromagnetic"}, "notes_on_the_results": {"notes": ["Every transition is moved up by 1.05 eV, which makes the least direct gap 1.64 eV, as in HSE06. That is also its band gap.", "The transition across r²SCAN+rVV10's least direct gap is weak: its Kane energy 2|p|²/m is 0.02 eV, as a mean over polarisations. The first transition at that point whose mean Kane energy is 1 eV or more lies 1.39 eV higher.", "Direct absorption that is under 1 per μm, but can still matter in a thick piece, begins at the least direct gap of 1.64 eV.", "Some polarisation reaches 1 per μm at 1.65 eV, and at 2.55 eV all of them do, a spread of 0.90 eV. The first polarisation lies at 5° from a and the last at 16° from b, 79° apart. In between, the strongest absorption falls back to 0.52 per μm, at 2.46 eV.", "Up to 9 eV, the mean ε₂, smoothed by 0.1 eV, has peaks of 6.5 at 4.2 eV and 7.2 at 8.2 eV.", "Light of 589 nm lies above the direct gap, so the index there is the real part of a complex one, which we haven't tested and which can change fast with the wavelength. The mean index rises by 0.1859 from 656 to 486 nm, for an Abbe number of 8.7, which doesn't count, since the crystal absorbs at or near those wavelengths.", "Sunlight (AM1.5G) offers 24.4 mA/cm² above the band gap of 1.64 eV, of which a film 500 nm thick on a mirror, with no reflection at its front, absorbs 13.9. With only the radiative loss of a perfect absorber with that gap, a film's efficiency would be 16.9%. That is as uncertain as the absorption near the edge.", "The shift exceeds the gap that it corrects, so the strength of the absorption near the edge is uncertain. Where that absorption is strong, the index is uncertain too, even at long wavelengths. In a magnet one shift for all transitions is crude, and those within an ion's own shell, which colour many such crystals, are missing. With Pa, spin–orbit coupling could lower the edge by anything from almost nothing to about 1.2 eV, and no value from this spectrum is corrected for that. If p, d or f levels of Pa form a band edge, spin–orbit coupling mixes them, which can brighten a weak or forbidden transition, though not one that parity forbids, and can shrink the spread between polarisations. r²SCAN+rVV10 misplaces the f levels of Pa, so the transitions from or to them are unreliable.", "The remaining notes are on the crystal's structure and ground state.", "The ground state's moments on protactinium are the spins alone, without the orbital moments that spin–orbit coupling brings. The real moments on protactinium, and their order, may be quite different, or they may vanish.", "Against the structure on which the magnetic orders were first compared, the lowest one's relaxation strains the crystal by up to 2.3% and shifts atoms by up to 0.04 Å.", "The ground state's band edges weren't searched for again with spin–orbit coupling, so its gap with that may be too wide."]}, "run_times": {"this_property": ["HSE06 single point with band energies, with its SCF unconverged, 2 runs (18 atoms, 18 k-points, bands at 6 k-points, spin-polarised): 3.4 to 6.4 min each on 16 vCPUs (Intel Xeon).", "PBEsol+U single point, 2 runs (18 atoms, 8 k-points, spin-polarised): 14 s to 4.6 min each on 4 vCPUs (Intel Xeon).", "PBEsol+U search for the lowest filling of the orbitals (18 atoms, 8 k-points, spin-polarised, light settings): 2.5 min on 4 vCPUs (Intel Xeon).", "HSE06 single point with band energies (18 atoms, 18 k-points, bands at 6 k-points, spin-polarised): 33 min on 16 vCPUs (Intel Xeon).", "r²SCAN+rVV10 single point with independent-particle optics, with its SCF unconverged (18 atoms, 240 k-points, 106 empty bands, spin-polarised): 20 min on 16 vCPUs (Intel Xeon).", "r²SCAN+rVV10 single point with independent-particle optics, 2 runs (18 atoms, 240 k-points, spin-polarised): 21 min (1 k-point for the optics, 51 empty bands) and 92 min (106 empty bands, k·p interpolation between the k-points) on 32 vCPUs (Intel Xeon).", "Together these used 77 vCPU-hours."]}}